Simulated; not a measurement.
{"formula": "Cr2P5O15", "space_group": "P2/c", "property": "effective masses", "method": {"name": "r²SCAN+U without spin–orbit coupling or phonons, as the bare bands' conductivity masses, averaged over each edge's carriers at 300 K", "program": "The DFT code and BoltzTraP2 26.3.1"}, "notes": ["A carrier's mass is the harmonic mean over directions.", "The distance to the next band is the least at one k-point, among the states within 0.1 eV of the edge.", "A density-of-states mass is that of one band with both spins which would hold as many carriers.", "The moments are held in their order, which a real crystal may have lost at 300 K. Another order, even of nearly the same energy, can halve or double a heavy mass.", "Values are capped at 50 mₑ. A heavier mass is only rough, and the interpolation's noise can make it far too light.", "These masses can depend strongly on the U, and with the same U two codes differed by a quarter in one of our tests. Real carriers in such a crystal may hop as small polarons, which are left out.", "Coordinates of k are in the reciprocal axes of the conventional cell.", "The remaining notes are on the crystal's structure and ground state.", "In our tests on oxides, the gap in r²SCAN with a U missed measured ones by 0.5 eV on average, and was about as often too wide as too narrow.", "r²SCAN+U can choose the wrong magnetic order, or give one to a crystal that really has none."], "caution": "Some of these results are doubtful; see the notes after them.", "values": {"electron_mass_mₑ": 9.5, "electron_masses_by_direction_mₑ": {"at 27° from [101]": 6.0, "along b": 7.6, "at 22° from [10−1]": "over 50"}, "electron_density_of_states_mass_mₑ": 6.0, "effective_density_of_conduction_states_at_300_K_per_cm3": 3.7e+20, "conduction_bottom_at": "near k = (0.18, 0.5, −0.39)", "distance_to_the_next_conduction_band_of_its_spin_eV": 0.0, "distance_to_the_conduction_bottom_of_the_other_spin_eV": 2.51, "hole_mass_mₑ": 18, "hole_masses_by_direction_mₑ": {"at 28° from [101]": 9.2, "along b": 19, "at 20° from [10−1]": "over 50"}, "hole_density_of_states_mass_mₑ": 8.4, "effective_density_of_valence_states_at_300_K_per_cm3": 6.1e+20, "valence_top_at": "Γ", "distance_to_the_next_valence_band_of_its_spin_eV": 0.0, "distance_to_the_valence_top_of_the_other_spin_eV": "over 3"}, "structure": {"cell": {"a": 5.24, "b": 8.063, "c": 13.343, "beta": 106.52}, "sites": [["Cr", "4g", 0.0767, 0.2083, 0.4695], ["P", "2e", 0, 0.4324, 0.25], ["P", "4g", 0.3523, 0.3235, 0.893], ["P", "4g", 0.5075, -0.0149, 0.8591], ["O", "2f", 0.5, 0.0934, 0.25], ["O", "4g", 0.0689, 0.3421, 0.164], ["O", "4g", 0.1549, 0.3021, 0.9523], ["O", "4g", 0.2015, 0.0112, 0.582], ["O", "4g", 0.2466, 0.4454, 0.7972], ["O", "4g", 0.3541, 0.1246, 0.4091], ["O", "4g", 0.3575, 0.155, 0.8267], ["O", "4g", 0.3668, 0.3662, 0.5518]], "relaxed_in": "r²SCAN+U (U = 1 eV on Cr)", "starting_structure": "a calculated one from the Materials Project"}, "ground_state": {"method": "r²SCAN+U", "program": "dft", "energy_above_hull_meV_per_atom": 61, "magnetic_order": "ferromagnetic", "kind_of_order_is_decided_in_this_method": false}, "notes_on_the_results": {"notes": ["Electrons, whose edge lies at a point near k = (0.18, 0.5, −0.39): 6.04 mₑ at 27° from [101], 7.56 along b and 55 at 22° from [10−1], with a harmonic mean of 9.49. Their density-of-states mass, that of one band with both spins which would hold as many carriers as all their valleys do, is 6.01 mₑ. At the edge's own wavevector, the next band of its spin lies 0.14 eV higher. Among the states within 0.1 eV of the edge, that vertical distance falls to zero. The other spin's edge lies about 2.51 eV higher.", "Holes, whose edge lies at Γ: 9.22 mₑ at 28° from [101], 19.3 along b and 90 at 20° from [10−1], with a harmonic mean of 17.5. Their density-of-states mass, that of one band with both spins which would hold as many carriers as all their valleys do, is 8.43 mₑ. At the edge's own wavevector, the next band of its spin lies 0.12 eV lower. Among the states within 0.1 eV of the edge, that vertical distance falls to zero. The other spin's edge lies about 3.31 eV lower.", "HSE06 puts the conduction bottom at zone-boundary point k = (0, 0.5, 0), so the electrons' masses may differ from these.", "The gap of these bands, 0.25 eV, is well under HSE06's, 0.62, but HSE06 can overstate the gaps of such compounds, so either may be the nearer.", "The real crystal may be a metal, without these band edges.", "The remaining notes are on the crystal's structure and ground state.", "The magnetic order is undecided, since the lowest states are too close to rank with confidence."], "on_the_method": {"known_error": "We have no test on magnets or on bands as narrow as its electrons' and holes', whose masses depend strongly on the functional and the U, and whose real carriers often hop as small polarons."}}, "run_times": {"this_property": ["r²SCAN+U single point with band energies, 6 runs (44 atoms, 96 k-points, spin-polarised): from 43 s (bands at 2 k-points) to 3.2 min (bands at 320 k-points) on 16 vCPUs (AMD EPYC), summing to 11 min.", "BoltzTraP2, band interpolation and Boltzmann transport (44 atoms, 4 bands, 337 irreducible k-points): 4 s on 4 vCPUs (AMD EPYC).", "Together these used 3.1 vCPU-hours."]}}